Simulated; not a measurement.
{"material": "amorphous Hf₆₂La₂₄Al₁₄ oxide", "family": "optical oxide films and glasses", "design": {"base": "Hf", "second": "Al", "second_percent": 14, "third": "La", "third_percent": 24, "fourth": null, "fourth_percent": 0}, "nominal_atomic_percent": {"Al": 4.98, "Hf": 22.06, "La": 8.54, "O": 64.41}, "method": "One cell of this glass, which learned potentials quenched from the melt and DFT then relaxed. One cell's values scatter about the glass's. Springs kept the hot anions from pairing. So fast a quench leaves more disorder than a real glass has, and the composition may really crystallise or unmix. VASP then calculated the cells in r²SCAN+rVV10 at one k-point, without spin. A cell counts as relaxed if no force is over 0.15 eV/Å. A learned potential proposes how the ions follow a strain or a field, and directions in which it slides are pinned. That can leave one cell's modulus a fifth too high. The moduli are Voigt's averages, an upper bound. Neighbours are counted within 1.32 times the cation's usual distance to its three nearest anions, and their means are over the cations. The mean bond length averages each kind of bond's median. The formation energy is from the elements' crystals and molecules, whose runs had their own cutoff and k-meshes, with no correction. The electrons' responses are plain r²SCAN's. The spectrum is of independent electrons on a finer mesh, with the empty bands raised by HSE06's shift. Tauc's line is fitted where α is 30,000 to 200,000 per cm, and no gap is given where it ends well below the cells' lowest transitions. The index is at 633 nm, from ε∞ in a finite field, with that spectrum's dispersion.", "check_against_measurements": {"summary": "Against measurements on dense films and bulk glasses of oxides and oxynitrides, this method's mean error, and its root-mean-square error in a change, were: density 1% low and 5% (45 cases); Young's modulus 18% low and 21% (29 cases); index 1% high and 3% (34 cases); dielectric constant κ 3% low and 37% (76 cases); Tauc gap 13% low and 23% (31 cases, and 1 with no value). Over amorphous materials of all sorts, they were 1% high and 2% for 50 bond lengths, and 1% high and 13% for 53 coordination numbers. No formation energy or thermal conductivity was compared.", "properties": {"density": {"bar": "met", "least_change_taken_as_resolved": "12%"}, "Young's modulus": {"bar": "missed, with an error in a change of 21% (23% among films), against a bar of 11% and 64% for predicting no change", "least_change_taken_as_resolved": "26%"}, "refractive index": {"bar": "missed, with an error in a change of 4.1% among films, against a bar of 3.5% and 19% for predicting no change", "least_change_taken_as_resolved": "7%"}, "dielectric constant κ": {"bar": "missed, with an error in a change of 37% (45% among films), against a bar of 15% and 90% for predicting no change", "least_change_taken_as_resolved": "57%"}, "Tauc gap": {"bar": "missed, with an error in a change of 23%, against a bar of 9% and 39% for predicting no change", "least_change_taken_as_resolved": "26%"}, "mean bond length": {"bar": "missed, with an error in a change of 2.7% among films, against a bar of 2% and 22% for predicting no change", "least_change_taken_as_resolved": "4%"}, "mean coordination number": {"bar": "missed, with an error in a change of 13% (15% among films), against a bar of 10% and 69% for predicting no change", "least_change_taken_as_resolved": "17%"}}}, "atoms_in_the_cell": {"Al": 5, "Hf": 23, "La": 9, "O": 67}, "density_g_per_cm3": 7.783, "youngs_modulus_gpa": 129.902, "mean_coordination": 6.297, "mean_bond_length_angstrom": 2.185, "formation_energy_ev_per_atom": -3.688, "static_dielectric_constant": 17.864, "refractive_index": 2.015, "tauc_gap_ev": 5.551, "bulk_modulus_gpa": 111.207, "shear_modulus_gpa": 49.759, "electronic_dielectric_constant": 3.95, "hse06_gap_between_levels_at_gamma_ev": 5.264, "failures": [], "structure_from_the_learned_potential": {"cubic_cell_side_angstrom": 11.217, "positions_angstrom": {"Al": [[2.269, 0.033, 1.547], [1.715, 2.147, 10.933], [11.061, 10.299, 0.159], [0.308, 10.026, 3.425], [4.553, 6.439, 2.212]], "Hf": [[5.045, 0.824, 0.657], [6.43, 7.619, 11.062], [7.229, 2.181, 2.254], [1.366, 9.559, 6.995], [6.012, 4.32, 11.037], [1.422, 5.556, 0.852], [5.982, 7.002, 5.428], [11.153, 1.8, 2.511], [0.688, 2.299, 7.648], [7.503, 5.681, 2.768], [7.094, 10.598, 5.492], [8.403, 2.72, 8.027], [9.905, 10.869, 8.138], [2.718, 4.306, 9.27], [11.166, 4.837, 3.92], [6.228, 3.166, 5.47], [5.724, 4.738, 8.061], [10.244, 7.264, 1.593], [2.787, 8.691, 0.916], [7.689, 7.811, 8.258], [9.443, 1.292, 5.087], [7.073, 10.673, 9.943], [3.273, 3.917, 6.1]], "La": [[3.938, 7.713, 8.597], [9.621, 3.557, 11.191], [4.385, 10.12, 3.771], [3.286, 3.158, 2.661], [0.112, 6.325, 8.022], [4.028, 0.78, 7.799], [8.361, 10.043, 2.095], [9.539, 7.98, 5.399], [2.196, 7.188, 4.62]], "O": [[7.967, 0.71, 3.788], [5.321, 2.874, 1.101], [10.248, 8.722, 3.188], [4.58, 3.621, 9.702], [8.404, 9.633, 8.738], [10.645, 5.617, 0.335], [9.185, 6.819, 7.411], [3.745, 7.941, 2.574], [1.972, 2.176, 9.206], [5.566, 6.129, 3.573], [7.969, 6.994, 10.048], [10.898, 0.346, 4.139], [3.264, 5.377, 1.792], [2.334, 2.146, 6.479], [6.077, 6.731, 7.489], [6.886, 9.52, 0.417], [5.274, 5.017, 5.849], [7.1, 3.635, 3.702], [4.229, 7.955, 11.022], [7.562, 1.701, 6.131], [3.045, 1.386, 0.519], [9.225, 2.151, 1.947], [0.177, 1.954, 0.426], [1.899, 7.562, 7.133], [1.407, 4.25, 7.604], [5.267, 0.304, 9.855], [1.92, 1.254, 2.789], [10.005, 8.915, 0.484], [0.791, 3.79, 2.312], [7.201, 8.704, 6.296], [10.183, 3.389, 8.825], [7.8, 6.64, 4.57], [7.623, 4.089, 1.165], [5.531, 0.916, 2.653], [1.932, 9.813, 2.691], [2.083, 3.833, 11.176], [3.14, 9.858, 7.91], [8.125, 7.332, 1.679], [5.912, 6.023, 1.134], [1.634, 10.297, 0.126], [4.357, 2.877, 4.664], [7.311, 3.727, 9.56], [3.96, 10.459, 1.385], [6.075, 8.836, 9.296], [9.545, 5.492, 2.934], [0.723, 6.388, 2.744], [4.988, 2.895, 7.209], [1.188, 7.589, 0.669], [7.169, 0.854, 0.5], [1.971, 6.026, 9.88], [11.179, 6.185, 5.467], [10.494, 2.92, 4.367], [4.315, 8.094, 5.308], [0.954, 9.277, 5.053], [7.401, 4.126, 6.953], [0.714, 0.208, 7.565], [3.721, 5.271, 7.746], [9.112, 10.626, 6.024], [6.676, 9.586, 3.832], [5.242, 11.128, 5.894], [10.844, 9.012, 7.745], [5.542, 5.933, 9.828], [10.89, 10.989, 1.814], [8.092, 0.918, 8.82], [2.175, 4.709, 4.641], [10.442, 11.111, 9.982], [10.01, 1.706, 7.026]]}}, "structure_relaxed_by_dft": {"cubic_cell_side_angstrom": 11.187, "positions_angstrom": {"Al": [[2.258, 0.028, 1.539], [1.705, 2.122, 10.891], [11.014, 10.292, 0.156], [0.302, 10.002, 3.418], [4.54, 6.428, 2.193]], "Hf": [[5.031, 0.806, 0.651], [6.417, 7.598, 11.051], [7.219, 2.166, 2.239], [1.361, 9.522, 6.994], [6.004, 4.305, 10.999], [1.421, 5.536, 0.831], [5.97, 7.0, 5.409], [11.145, 1.803, 2.526], [0.69, 2.287, 7.597], [7.487, 5.665, 2.762], [7.065, 10.585, 5.479], [8.387, 2.726, 7.989], [9.871, 10.849, 8.105], [2.712, 4.287, 9.242], [11.144, 4.832, 3.915], [6.207, 3.167, 5.439], [5.726, 4.717, 8.041], [10.226, 7.24, 1.573], [2.772, 8.669, 0.909], [7.665, 7.791, 8.245], [9.407, 1.301, 5.063], [7.076, 10.654, 9.927], [3.266, 3.915, 6.08]], "La": [[3.951, 7.674, 8.558], [9.606, 3.523, 11.154], [4.343, 10.111, 3.776], [3.292, 3.144, 2.631], [0.104, 6.299, 8.016], [4.005, 0.783, 7.815], [8.326, 9.984, 2.108], [9.516, 7.972, 5.4], [2.183, 7.185, 4.593]], "O": [[7.919, 0.689, 3.78], [5.312, 2.855, 1.089], [10.231, 8.687, 3.181], [4.566, 3.599, 9.679], [8.393, 9.605, 8.732], [10.611, 5.584, 0.317], [9.16, 6.796, 7.401], [3.722, 7.916, 2.571], [1.964, 2.164, 9.168], [5.554, 6.136, 3.556], [7.936, 6.939, 10.026], [10.869, 0.347, 4.143], [3.256, 5.362, 1.771], [2.341, 2.127, 6.441], [6.064, 6.706, 7.47], [6.835, 9.512, 0.437], [5.264, 5.014, 5.823], [7.086, 3.638, 3.678], [4.22, 7.91, 11.008], [7.53, 1.693, 6.111], [3.04, 1.38, 0.516], [9.219, 2.145, 1.985], [0.187, 1.921, 0.446], [1.89, 7.537, 7.122], [1.424, 4.236, 7.565], [5.269, 0.317, 9.827], [1.939, 1.234, 2.798], [9.961, 8.904, 0.472], [0.8, 3.775, 2.307], [7.185, 8.679, 6.293], [10.172, 3.403, 8.783], [7.788, 6.621, 4.561], [7.614, 4.062, 1.143], [5.51, 0.908, 2.646], [1.92, 9.776, 2.682], [2.059, 3.806, 11.137], [3.134, 9.835, 7.9], [8.08, 7.331, 1.667], [5.901, 5.99, 1.134], [1.616, 10.274, 0.113], [4.346, 2.886, 4.635], [7.291, 3.702, 9.512], [3.941, 10.42, 1.371], [6.07, 8.813, 9.283], [9.524, 5.488, 2.912], [0.726, 6.365, 2.724], [4.972, 2.895, 7.178], [1.153, 7.579, 0.676], [7.183, 0.855, 0.504], [1.976, 6.012, 9.868], [11.143, 6.178, 5.456], [10.482, 2.926, 4.387], [4.285, 8.081, 5.318], [0.958, 9.274, 5.046], [7.389, 4.122, 6.908], [0.715, 0.204, 7.549], [3.724, 5.254, 7.726], [9.083, 10.599, 6.011], [6.622, 9.533, 3.843], [5.208, 11.111, 5.883], [10.801, 8.979, 7.733], [5.516, 5.913, 9.804], [10.875, 10.953, 1.826], [8.068, 0.921, 8.779], [2.163, 4.719, 4.625], [10.381, 11.118, 9.963], [9.981, 1.702, 6.995]]}}, "run_times": ["melt and quench on the learned potential PET-MAD-S 1.6 (with VASP's single points, to correct its pressure), 6 runs (96 to 104 atoms): 6,024 to 8,509 s each on 4 vCPUs (AMD EPYC).", "r²SCAN+rVV10 relaxation in VASP, 6 runs (96 to 104 atoms): 339 to 832 s each on 16 vCPUs (AMD EPYC, Intel Xeon).", "r²SCAN response to a field in VASP, 4 runs (96 to 104 atoms): 1,770 to 3,020 s each on 16 vCPUs (AMD EPYC, Intel Xeon).", "r²SCAN+rVV10 force constants in VASP, 4 runs (96 to 104 atoms): 714 to 1,196 s each on 16 vCPUs (AMD EPYC, Intel Xeon).", "r²SCAN+rVV10 elastic constants in VASP, 6 runs (96 to 104 atoms): 1,048 to 2,717 s each on 16 vCPUs (AMD EPYC, Intel Xeon).", "HSE06 levels in VASP, 4 runs (96 to 104 atoms): 224 to 409 s each on 16 vCPUs (Intel Xeon).", "r²SCAN optical spectrum in VASP, 4 runs (96 to 104 atoms): 770 to 1,151 s each on 16 vCPUs (AMD EPYC, Intel Xeon)."]}